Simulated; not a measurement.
{"formula": "YGa3(BO3)4", "space_group": "R32", "property": "elastic stiffness", "method": {"name": "r²SCAN, from the stresses under strains of about 1% with the atoms relaxed, at 0 K", "program": "dft", "known_error": "In our tests of r²SCAN on semiconductors and insulators without moments, the bulk modulus was typically 6% from the measured one (167 crystals), and the shear modulus 4%, mostly too high (57)."}, "notes": ["The constants are the independent ones, in Voigt's notation, with x along a and y in the plane of a and b.", "The first three moduli are a polycrystal's, as Hill's means of Reuss's and Voigt's bounds, and they give the sound speeds and the Debye temperature. The hydrostatic bulk modulus is a single crystal's, in the limit of zero pressure. The minimum conductivity is Cahill's estimate of what vibrations alone would carry in the same solid fully disordered, at high temperature, and isn't the crystal's.", "An elastically stable crystal can still have unstable vibrations.", "The remaining notes are on the crystal's structure and ground state.", "The gap in r²SCAN is typically 20 to 30% too narrow, by our tests."], "values": {"bulk_modulus_GPa": 196, "shear_modulus_GPa": 69.9, "young_modulus_GPa": 188, "poisson_ratio": 0.34, "elastically_stable": true, "elastic_constants_GPa": {"C11": 369, "C12": 213, "C13": 109, "C33": 248, "C44": 56.9, "C14": 20.5}, "density_g_per_cm3": 4.62, "hydrostatic_bulk_modulus_GPa": 188, "bulk_modulus_bounds_GPa": [188, 205], "shear_modulus_bounds_GPa": [64.5, 75.3], "universal_anisotropy_index": 0.93, "bulk_over_shear_modulus": 2.81, "young_moduli_along_x_y_z_GPa": [218, 218, 207], "linear_compressibilities_along_x_y_z_per_TPa": [1.15, 1.15, 3.02], "longitudinal_sound_speed_km_per_s": 7.92, "transverse_sound_speed_km_per_s": 3.89, "mean_sound_speed_km_per_s": 4.37, "debye_temperature_K": 612, "minimum_lattice_thermal_conductivity_W_per_m_K": 1.9}, "structure": {"cell": {"a": 9.45, "c": 7.433}, "sites": [["Y", "3a", 0, 0, 0], ["Ga", "9d", 0.5511, 0, 0], ["B", "3b", 0, 0, 0.5], ["B", "9e", 0.4465, 0, 0.5], ["O", "9e", 0.5919, 0, 0.5], ["O", "9e", 0.8543, 0, 0.5], ["O", "18f", 0.0272, 0.2123, 0.1832]], "relaxed_in": "r²SCAN", "starting_structure": "a calculated one from the Materials Project"}, "ground_state": {"method": "r²SCAN", "program": "dft", "energy_above_hull_meV_per_atom": 5, "magnetic_order": "none"}, "run_times": {"this_property": ["r²SCAN relaxation in a fixed cell for the elastic constants, 4 runs (20 atoms, 100 k-points): from 6 s (2 steps) to 28 s (5 steps) on 16 vCPUs, summing to 76 s.", "r²SCAN relaxation in a fixed cell for the elastic constants (20 atoms, 100 k-points, 6 steps): 64 s on 4 vCPUs (Intel Xeon 6975P-C).", "Together these used 25 vCPU-minutes."]}}